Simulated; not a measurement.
{"formula": "TbCrO3", "space_group": "Pnma", "property": "altermagnetism and spin splitting", "method": {"name": "r²SCAN+U (U = 1 eV on Cr)", "program": "our DFT code", "known_error": "Its classing of a given order agreed with a second analysis for all 137 antiferromagnets in our tests, and r²SCAN overstated the largest splitting by 40% in the one metal that we set against photoemission (Yang et al., arXiv:2405.12575)."}, "notes": ["A mean splitting is over a k-mesh with points where symmetry allows no splitting, which in our tests made it typically 5% too low, and can hide most of a small one.", "The class leaves out the moments of the 4f electrons that are held in the core, and so holds only while those have no order of their own.", "The remaining notes are on the crystal's structure and ground state.", "Tb is calculated as trivalent, with its 4f electrons held in the core, so their moment and levels are left out. Its PAW file is pslibrary's, regenerated with an added f projector that was set by agreement with VASP.", "Tb's filled 4f level can really lie above the anions' bands, and narrow the gap greatly.", "In our tests on oxides, the gap in r²SCAN with a U missed measured ones by 0.5 eV on average, and was about as often too wide as too narrow.", "r²SCAN+U can choose the wrong magnetic order, or give one to a crystal that really has none."], "values": {"is_altermagnet_without_4f_moments": true, "largest_spin_moment_within_a_sphere_without_4f_moments_μB": 2.37, "wave_type": "d", "mean_splitting_in_the_top_1_eV_of_filled_states_eV": 0.02, "mean_splitting_in_the_bottom_1_eV_of_empty_states_eV": 0.014, "largest_splitting_in_those_filled_states_eV": 0.107, "is_clearly_below_other_sorts_of_order": true, "best_other_order_less_best_altermagnet_meV_per_magnetic_atom": 3.8}, "structure": {"cell": {"a": 5.535, "b": 7.563, "c": 5.259}, "sites": [["Tb", "4c", 0.0659, 0.25, 0.4825], ["Cr", "4a", 0, 0, 0], ["O", "4c", 0.4669, 0.25, 0.6031], ["O", "8d", 0.1996, 0.553, 0.6953]], "relaxed_in": "r²SCAN+U (U = 1 eV on Cr)", "starting_structure": "a calculated one from the Materials Project"}, "ground_state": {"method": "r²SCAN+U", "program": "our DFT code", "energy_above_hull_meV_per_atom": 0, "magnetic_order_without_4f_moments": "antiferromagnetic"}, "notes_on_the_results": {"notes": ["In the calculated order, spins are opposed in all of the Cr–Cr pairs at 3.78 Å and in all at 3.82 Å. The real crystal's pattern can be another.", "It is an altermagnet, of d-wave type. No translation or inversion takes one spin's atoms to the other's, but a twofold screw rotation does. So the two spins' bands are split, with a sign that changes across two surfaces through Γ. Of the orders that were searched, the best that isn't an altermagnet lies 3.8 meV per Cr higher. That compares the best order of each sort on the structure and k-points of the search's rougher runs, and so leaves out what each gains by relaxing. An order that alternates from cell to cell is no altermagnet. For each of the 7 distinct ways to double the cell, the one that is most like this order was also run, with no atom moved from this order's own relaxed structure. The lowest of those, which alternates across the (010) planes, lies 4.4 meV per Cr higher. The energy that is given for the best other order counts the lowest of the doubled cells too.", "The splittings leave out spin–orbit coupling, and are between each band and the same band of the other spin at its k-point. The largest splitting found in the top 1 eV of the filled states is 0.11 eV, between −0.36 and −0.25 eV from the valence top, at a point near k = (0, 0.25, 0.17). Bands are paired in order of energy, which understates a splitting where they cross. Here k is in the reciprocal axes of the conventional cell."]}, "run_times": {"this_property": ["Our DFT code, r²SCAN+U single point, 8 runs (spin-polarised): from 15 s (20 atoms, 128 k-points) to 61 s (40 atoms, 64 k-points) on 16 vCPUs (AMD EPYC), summing to 6.1 min."]}}